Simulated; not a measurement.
{"formula": "YInSnCl6", "space_group": "P312", "property": "Mössbauer parameters", "of": {"nucleus": "119Sn"}, "method": {"name": "r²SCAN+rVV10", "program": "dft", "known_error": "In our tests its isomer shifts missed 27 measured ones by 0.12 mm/s on average, and its splittings were typically a quarter off, and too large for tin(II)."}, "notes": ["The parameters are for atoms at rest. Velocities are for the γ ray of 23.87 keV. The splitting has the sign of eQVzz, for the excited level's tabulated quadrupole moment Q of −132 mb (Stone, IAEA, INDC(NDS)-0833, 2021).", "The isomer shift is against CaSnO₃ or SnO₂, from the density at the nucleus by a straight line that is fitted to the measured shifts of 27 sites. How well it ranks similar crystals hasn't been tested.", "Spin–orbit coupling is left out, which can move the gradients at and beside In and Sn. In our tests it moved some heavy elements' by next to nothing, and Bi's in Bi₂Se₃ by over half.", "The remaining notes are on the crystal's structure and ground state.", "The gap of a halide in r²SCAN+rVV10 is typically 25 to 35% too narrow, by our tests.", "With spin–orbit coupling a gap in r²SCAN+rVV10 is usually too narrow, so it needn't be nearer the real one than the gap without."], "structure": {"cell": {"a": 7.196, "c": 6.362}, "sites": [["Y", "1a", 0, 0, 0], ["In", "1d", "1/3", "2/3", 0.5], ["Sn", "1e", "2/3", "1/3", 0], ["Cl", "6l", 0.3137, 0.0258, 0.2375]], "relaxed_in": "r²SCAN+rVV10", "starting_structure": "a calculated one from the Alexandria database"}, "values": {"sites": {"Sn": {"isomer_shift_mm_per_s": 4.37, "quadrupole_splitting_mm_per_s": -0.15, "Vzz_1e21_V_per_m2": 1.83, "asymmetry": 0, "Vzz_axis": "along c"}}}, "ground_state": {"method": "r²SCAN+rVV10", "program": "dft", "energy_above_hull_meV_per_atom": 63, "magnetic_order": "none"}, "notes_on_the_results": {"notes": ["By Löwdin's projections, Sn's valence shell holds 1.96 s and 1.29 p electrons, of which the p orbital along the axis of Vzz holds 0.41 electrons, and the two across it 0.44 each on average. These counts move charge from anions to cations, so they compare only between sites with like neighbours, and to about 0.03 electron. In our tests an imbalance of under 0.2 electron followed the gradient poorly. In a few test crystals an s electron was worth about +3.6 mm/s of shift, and a p electron −0.4."]}, "run_times": {"this_property": ["r²SCAN+rVV10 single point with electric field gradients (9 atoms, 150 k-points): 38 s on 4 vCPUs (Intel Xeon).", "r²SCAN+rVV10 single point (9 atoms, 150 k-points): 45 s on 4 vCPUs (Intel Xeon).", "Together these used 5.5 vCPU-minutes."]}}